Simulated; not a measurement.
{"step": "Ni(acac)* → Ni* + acac*", "covered_by": "Al*, 12 in the cell, or 12.8 a nm²", "abbreviations": {"acac": "acetylacetonate, C5H7O2"}, "face": "NiAl(110)", "about": "Part of a network of reactions for the thermal atomic layer deposition of NiAl on itself. The slab was cut from the crystal at rev-vdW-DF2's lattice (a = 2.881 Å), and is 6.2 Å thick, with its lowest 50% of atoms held and Al and Ni outermost. In rev-vdW-DF2 it had the lowest surface energy of 8 endings of 5 low-index faces that aren't polar, each in its smallest cell, at chemical potentials midway between those of the film's equilibria with its two neighbouring solids. In rev-vdW-DF2's tests of this slab with Cl, CO and an adatom, a finer k-mesh than the energies' moved an energy of adsorption by up to 0.02 eV (1.2%), a wider cell (where the site was the same) by 0.01 eV (1.1%), and more held layers by 0.04 eV (2.9%), where the percentages are of those energies' mean size.", "method": "Plane-wave PAW DFT in our DFT code. rev-vdW-DF2 made the structures and vibrations, from starts that learned potentials proposed, and r²SCAN+rVV10, optB88-vdW and RPBE are single points on those structures. optB88-vdW is close kin to rev-vdW-DF2, so their agreement shows little. RPBE has no dispersion, so it binds large fragments too weakly, to the slab and to each other. A star marks what is adsorbed. Energies are electronic, with no zero-point energy unless they say so. PET-MAD ran with D3 dispersion. The slab is Al32Ni32, with its lowest 32 atoms held, in a cell of 0.94 nm² by 25 Å, with a dipole correction. Its k-mesh is 2×2 shifted for structures and 3×3 for energies, which are extrapolated from a Gaussian smearing of 0.2 eV. Each energy had a search for lower electronic states. rev-vdW-DF2's also tested for a magnet, and the other methods have spin only where it found one. In a bond or a structure the slab's atoms are marked (s) and the layer's (l), and z is from the slab's highest atom under the layer alone. Atoms count as bonded within 1.22 times the sum of their covalent radii plus 0.1 Å, and hollows of different stacking aren't told apart. Wavenumbers are with the slab held still, so by the reduced mass the stretch of a bond to one of its atoms is too low, by up to about half where that atom is much the lighter. The layer is held still too, so the stretch of a heavy atom's bond to one of its light atoms can be several times too low. The layer serves as the surface. Its atoms stay near their places in the lowest arrangement found in which all touch the slab, and none of the slab's moves by over about 1.8 Å. Each energy is taken against that layer alone. Whatever the equation names is added to the whole layer. Whether such a layer would form, or last at a process's temperature, isn't tested here. Each reactant and product is at its lowest found, in a cell of its own with the whole layer.", "the_layer_alone_in_rev-vdW-DF2": {"copies_by_their_bonds": {"Al to 2 Al and 2 Ni": 8, "Al to 2 Al": 4}, "contacts_of_bonding_length_between_copies": {"Al–Al": 24}}, "search": "The learned potential PET-MAD began 32 scans, and refined the lowest. DFT tried 2 of its lowest paths, and a lower one may exist. Moves between sites are taken to be faster than the step.", "known_errors": ["Against 15 barriers of small molecules on Ru, Rh, Ir and NiAl, derived from measurements (three are those of functionals that match molecular beams, one of them RPBE), the mean absolute error was 0.41 eV (46% of the mean size) in rev-vdW-DF2, 0.50 (55%) in r²SCAN+rVV10, 0.35 (39%) in optB88-vdW and 0.16 (18%) in RPBE. On average rev-vdW-DF2 put the 7 from the gas 0.56 eV (77%) too low, the 5 splittings on the surface 0.29 eV (31%) too low and the 3 recombinations 0.28 eV (22%) too high. In rev-vdW-DF2, 29 differences between them of over 0.2 eV (0.87 on average) were 58% off, and 86% had the right sign. So rev-vdW-DF2 missed our pass mark (0.2 eV and 25%, with differences under 50% off and 85% right in sign). RPBE met it. Trends between faces are barely tested. No measured case had a halogen, a precursor or a large ligand, or was on Mo or a silicide.", "In all 26 whole reactions that were checked against tabulated enthalpies (of metal halides, carbonyls and RuO₄), all four methods put the way from the gaseous precursor to the film too far uphill, by a mean 1.6 to 1.9 eV a molecule (47% to 57% of the mean size). Their spread doesn't show this error, and how it's shared among the steps is unknown.", "That check is of clean faces. Among spectators only two values were checked, water's binding among O on Ru and CO's barrier to burning among O on Rh (with 0.44 of a layer, against the measured 0.5), and the mean absolute error was 0.18 eV (20% of the mean size) in rev-vdW-DF2, 0.33 (37%) in r²SCAN+rVV10, 0.18 (21%) in optB88-vdW and 0.27 (30%) in RPBE. These are too few for a pass.", "A lower arrangement may exist. A fragment that is no step's reactant has seldom had such a start.", "Of 161 random states and tops on covered faces, a search twice as long from another seed found one lower by over 0.1 eV for 29 (18%), by 1.12 eV at most, and only a higher one for 25. It found one for 1 of the 2 that had none.", "In 14 random cases with no spin in the narrower cells, VASP's r²SCAN+rVV10 gave the saddles' heights over their two ends within 0.008 eV of this program's on average (1.0% of their mean size), and 0.04 eV at worst."], "outcome": "The top is a saddle that was converged on DFT's forces, with a negative curvature along its mode. DFT relaxations from its two sides gave the structures before and after it. Those could stop at 0.05 eV/Å, so either may be a shelf and no true minimum.", "top_above_the_reactants_eV": {"covered": {"rev-vdW-DF2": 0.1, "r²SCAN+rVV10": 0.11, "optB88-vdW": 0.11, "RPBE": 0.07, "range": "0.04 eV, of values near zero (0.01 eV without RPBE)"}, "clean": {"r²SCAN+rVV10": 1.03, "optB88-vdW": 0.6, "RPBE": 0.93}}, "top_above_the_products_eV": {"covered": {"rev-vdW-DF2": 0.98, "r²SCAN+rVV10": 1.06, "optB88-vdW": 1.08, "RPBE": 0.84, "range": "0.24 eV, 24% of their mean size (0.10 eV without RPBE)"}, "clean": {"r²SCAN+rVV10": 0.41, "RPBE": 0.47}}, "reaction_energy_eV": {"covered": {"rev-vdW-DF2": -0.88, "r²SCAN+rVV10": -0.95, "optB88-vdW": -0.97, "RPBE": -0.77, "range": "0.20 eV, 22% of their mean size (0.09 eV without RPBE)", "signs": "agree"}, "clean": {"rev-vdW-DF2": 0.27, "r²SCAN+rVV10": 0.62, "optB88-vdW": 0.2, "RPBE": 0.46}}, "rise_of_the_top_from_the_clean_face_eV": {"r²SCAN+rVV10": -2.51, "optB88-vdW": -2.21, "RPBE": -2.12, "signs": "agree"}, "rates": {"about": "By transition-state theory, at kT/h over the highest in free energy of the top and the two sides, with no tunnelling, diffusion or count of equivalent paths. Where two fragments meet, a constant is per site, and is to be multiplied by both coverages. The adsorbate's atoms vibrate harmonically on a rigid slab, with imaginary modes and those under 50 cm⁻¹ raised to that, which understates the entropy of what is loosely bound. They leave out the layer's own vibrations and the entropy of its arrangements.", "°C": [200, 300, 400], "forward": {"rev-vdW-DF2_zero_point_change_to_the_top_eV": -0.02, "rev-vdW-DF2_prefactor_over_the_top_at_300_°C_per_s": "5.7e+12", "log10_rate_constant_per_s": {"rev-vdW-DF2": [11.9, 12.1, 12.2], "r²SCAN+rVV10": [11.7, 11.9, 12.1], "optB88-vdW": [11.7, 11.9, 12.1], "RPBE": [12.2, 12.3, 12.4], "range": [0.5, 0.4, 0.3], "range_without_RPBE": [0.2, 0.2, 0.1]}}, "backward": {"rev-vdW-DF2_zero_point_change_to_the_top_eV": 0.0, "rev-vdW-DF2_prefactor_over_the_top_at_300_°C_per_s": "3.6e+12", "log10_rate_constant_per_s": {"rev-vdW-DF2": [2.1, 4.0, 5.2], "r²SCAN+rVV10": [1.3, 3.2, 4.6], "optB88-vdW": [1.1, 3.1, 4.5], "RPBE": [3.6, 5.2, 6.3], "range": [2.5, 2.1, 1.8], "range_without_RPBE": [1.0, 0.9, 0.7]}}}, "in_rev-vdW-DF2": {"apart": {"Ni(acac)*": "Ni to 6 Al; O to 1 Al; O to 2 Al", "Ni*": "Ni to 8 Al", "acac*": "C to 1 Al; O to 3 Al; O to 2 Al"}, "along_the_path": {"before": {"eV_against_the_top_on_the_structures_mesh": -0.1, "parting_Ni1–C6_Å": 2.13, "bonded": "Ni to 6 Al; O to 1 Al; O to 2 Al"}, "top": {"eV_against_the_top_on_the_structures_mesh": 0.0, "parting_Ni1–C6_Å": 2.67, "bonded": "Ni to 7 Al; O to 1 Al; O to 2 Al"}, "after": {"eV_against_the_top_on_the_structures_mesh": -0.08, "parting_Ni1–C6_Å": 3.26, "bonded": "Ni to 7 Al; O to 1 Al; O to 2 Al"}}, "at_the_top": {"bonds_to_the_slab_Å": {"Ni1–Al(l)": [2.33, 2.45, 2.48, 2.49, 2.57], "Ni1–Al(s)": [2.53, 2.75], "O7–Al(l)": [1.8], "O15–Al(l)": [1.88, 2.01]}, "own_bonds_Å": {"C2–C6": 1.51, "C6–O7": 1.35, "C6–C8": 1.47, "C8–C10": 1.36, "C10–C11": 1.49, "C10–O15": 1.38}, "bader_charge_e": "not given, as its basins were doubtful", "work_function_eV": {"the_layer_alone": 4.4, "with_it": 3.96}, "wavenumbers_cm-1": "116i 74 82 103 141 147 160 167 196 206 212 260 281 334 363 414 494 512 566 622 751 801 896 948 980 1006 1009 1123 1184 1201 1280 1335 1355 1400 1403 1411 1418 1573 2881 2886 2955 2993 3030 3040 3042"}}, "notes": ["Ni(acac)* is bound differently on the clean face (Ni to 2 Al and 2 Ni; O to 1 Al), so the two faces' values are of unlike states."], "doubts": ["Some of these results are doubtful; see the notes after them."], "notes_on_the_results": {"doubts": ["In rev-vdW-DF2 1 of 6 starts of Ni(acac)* didn't stay as they were. The lowest of those became Ni* + acac*, 0.11 eV below the given state, which may be short-lived.", "acac* moves an atom of the slab or the layer by 1.19 Å, so it doesn't simply lie on the face as that was cut."]}, "run_times": ["a search for a fragment's layers with the learned potential PET-MAD (84 atoms): 852 s on 16 vCPUs (AMD EPYC).", "anneals by molecular dynamics, and relaxations with a learned potential, and not DFT (76 atoms): 113 s on one shared H100.", "relaxations with a learned potential, and not DFT (76 atoms): 1 s on one shared H100.", "rev-vdW-DF2 relaxation of a slab in our DFT code, 5 runs (76 atoms): 21 to 61 s each on 16 vCPUs (AMD EPYC).", "rev-vdW-DF2 single point on a slab in our DFT code, with a search for lower electronic states, 4 runs (76 to 91 atoms): 26 to 243 s each on 16 vCPUs (AMD EPYC, Intel Xeon).", "a search for a fragment's poses with the learned potential PET-MAD (91 atoms): 1,546 s on 16 vCPUs (Intel Xeon).", "a search for a step's saddles with the learned potential PET-MAD (91 atoms): 973 s on 16 vCPUs (AMD EPYC).", "rev-vdW-DF2 search for a saddle and its ends in our DFT code, with the learned potential PET-MAD choosing the steps (91 atoms): 815 s on 16 vCPUs (Intel Xeon).", "r²SCAN+rVV10 single point on a slab in our DFT code, with a search for lower electronic states, 2 runs (76 to 91 atoms): 98 to 481 s each on 16 vCPUs (AMD EPYC, Intel Xeon).", "optB88-vdW single point on a slab in our DFT code, with a search for lower electronic states, 2 runs (76 to 91 atoms): 43 to 55 s each on 16 vCPUs (AMD EPYC, Intel Xeon).", "RPBE single point on a slab in our DFT code, with a search for lower electronic states, 2 runs (76 to 91 atoms): 23 to 32 s each on 16 vCPUs (AMD EPYC).", "rev-vdW-DF2 force constants of an adsorbate by finite differences in our DFT code, 3 runs (91 atoms): 296 to 851 s each on 16 vCPUs (AMD EPYC, Intel Xeon)."]}